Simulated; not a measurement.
{"formula": "Nb6MnFe", "space_group": "I4/mmm", "property": "magnetocrystalline anisotropy and orbital moments", "method": {"name": "r²SCAN with spin–orbit coupling, in the projected form, by second variation, summed by tetrahedra", "program": "dft", "known_error": "On 20 ferromagnetic metals in our tests, given their measured structures and orders, it had the measured easy direction for 16 and the anisotropy constant within a factor of two for 10, but another order can reverse its sign. r²SCAN has no unique form for spins that can tilt. On 60 random magnets with small cells, in the DFT code but with smearing, older PAW data and coarser k-meshes, the spin–orbit part in its multicollinear form, which we trust less, differed from the projected form's by a median of 21%, and had the other sign for 6. In the projected form, second variation came within 10% of self-consistent runs for 56 of the 58 of those that had both."}, "notes": ["In the calculated order, spins are parallel out to 4.57 Å, and opposed in all of the Fe–Mn pairs at 6.38 Å and in none of the Fe–Fe pairs at 6.46 Å. The real crystal's pattern can be another.", "The anisotropy is for 0 K, and includes the dipolar energy. We haven't tested the orbital moments against measurements.", "An element's sites are numbered as they come in the structure.", "The remaining notes are on the crystal's structure and ground state.", "r²SCAN puts the magnetic metals Cr, Fe and Co too low in energy beside many of their compounds, so one that has been made can seem unstable, most of all where that element is among its competing phases.", "r²SCAN can give a metal moments that are too large, or that the real one lacks, and can choose the wrong order."], "structure": {"cell": {"a": 4.568, "c": 12.764}, "sites": [["Nb", "4e", 0, 0, 0.2475], ["Nb", "8g", 0, 0.5, 0.1205], ["Mn", "2a", 0, 0, 0], ["Fe", "2b", 0, 0, 0.5]], "relaxed_in": "r²SCAN", "starting_structure": "a calculated one from the Alexandria database"}, "values": {"anisotropy_constant_MJ_per_m3": -0.22, "anisotropy_energy_meV_per_magnetic_atom": -0.089, "easy_plane_at_right_angles_to": "c", "direction_is_clear_of_the_k_point_error": true, "orbital_moments_μB": {"spins along c": {"Nb2": -0.02, "Mn": 0.008, "Fe": 0.054}, "spins along a": {"Nb2": -0.021, "Mn": 0.006, "Fe": 0.057}}}, "ground_state": {"method": "r²SCAN", "program": "dft", "energy_above_hull_meV_per_atom": 73, "magnetic_order": "antiferromagnetic"}, "notes_on_the_results": {"notes": ["Spin–orbit coupling is added to the collinear state by second variation. In r²SCAN the spin moments within atomic spheres are Nb2 ±0.48, Mn ±2.80, Fe ±2.33 μB. The magnetic atoms are taken to be those of Mn and Fe.", "The spins lie in the plane at right angles to c. Along c they cost 0.089 meV per magnetic atom more, so K = −0.215 MJ/m³, to within about 0.054 from the k-points and how they are summed.", "In meV per magnetic atom, the energy along a less that along c is made of −0.054 from spin–orbit coupling in second variation with smearing, −0.006 from removing the smearing and −0.029 from the dipolar fields between the atoms (without a sample's shape). Half the change in each element's spin–orbit energy is Nb +0.025, Mn −0.013, Fe −0.062. That splits what two elements cause together equally between them, and would add up to the first part if second order were exact.", "Orbital moments are means over a site's atoms, projected on orthogonalised (Löwdin) atomic orbitals, in second variation, and positive where parallel to the atom's spin.", "The dipolar part is summed over the spin density of the run without spin–orbit coupling. It leaves out each atom's field on itself, taking an atom to be all the points that lie nearest to it. With touching spheres as the atoms, it would be −0.027 meV per magnetic atom, in place of −0.029.", "In its projected form, r²SCAN sees the spin density only along the direction that is being tested, so a tilt of the spins away from that direction has no exchange field.", "The finest k-mesh has 1,024 points. The directions' energies are summed on it by tetrahedra, which have no smearing but converge more slowly with the k-mesh. The density, the spin and orbital moments and the elements' shares have a Gaussian smearing of 0.1 eV. The PAW data and the cutoff, of 561 eV, are the defaults of the DFT code."]}, "run_times": {"this_property": ["r²SCAN single point (16 atoms, 128 k-points, spin-polarised): 42 s on 4 vCPUs (Intel Xeon).", "NumPy and SciPy, dipolar sum over the spin density: 10 s on 4 vCPUs (Intel Xeon).", "r²SCAN single point with force-theorem magnetic anisotropy, continued from the converged state, 2 runs (16 atoms, 128 k-points, spin-polarised): 3.6 min and 13 min (1,024-point k-mesh for the non-self-consistent bands) on 4 vCPUs (Intel Xeon).", "Together these used 68 vCPU-minutes."]}}